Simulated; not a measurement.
{"step": "(CH3)2NNH2* → N(CH3)2* + NH2*", "covered_by": "acac*, 3 in the cell, or 1.9 a nm²", "abbreviations": {"acac": "acetylacetonate, C5H7O2"}, "face": "Rh(111)", "about": "Part of a network of reactions for the thermal atomic layer deposition of Rh on itself. The slab was cut from the crystal at rev-vdW-DF2's lattice (a = 3.811 Å), and is 6.6 Å thick, with its lowest 50% of atoms held. In rev-vdW-DF2's tests of this slab with Cl, CO and an adatom, a finer k-mesh than the energies' moved an energy of adsorption by up to 0.01 eV (0.6%), a wider cell (where the site was the same) by 0.04 eV (2.1%), and more held layers by 0.06 eV (3.0%), where the percentages are of those energies' mean size. The clean slab has no moment in rev-vdW-DF2, but r²SCAN+rVV10 has a magnetic state that is 3 meV an atom lower, which isn't used.", "method": "Plane-wave PAW DFT in our DFT code. rev-vdW-DF2 made the structures and vibrations, from starts that learned potentials proposed, and r²SCAN+rVV10, optB88-vdW and RPBE are single points on those structures. optB88-vdW is close kin to rev-vdW-DF2, so their agreement shows little. RPBE has no dispersion, so it binds large fragments too weakly, to the slab and to each other. A star marks what is adsorbed. Energies are electronic, with no zero-point energy unless they say so. PET-MAD ran with D3 dispersion. The slab is Rh100, with its lowest 50 atoms held, in a cell of 1.57 nm² by 25 Å, with a dipole correction. Its k-mesh is 2×2 shifted for structures and 3×3 for energies, which are extrapolated from a Gaussian smearing of 0.2 eV. Each energy had a search for lower electronic states. rev-vdW-DF2's also tested for a magnet, and the other methods have spin only where it found one. In a bond or a structure the slab's atoms are marked (s) and the layer's (l), and z is from the slab's highest atom under the layer alone. Atoms count as bonded within 1.22 times the sum of their covalent radii plus 0.1 Å, and hollows of different stacking aren't told apart. Wavenumbers are with the slab held still, so by the reduced mass the stretch of a bond to one of its atoms is too low, by up to about half where that atom is much the lighter. The layer is held still too, so the stretch of a heavy atom's bond to one of its light atoms can be several times too low. The layer's copies are spectators, and whatever the equation names is added to them. Every structure has that same count, which stay whole on the slab but are arranged anew, and its energy is taken against the layer alone, as its own search arranged it, which needn't be the lowest way. What is added can squeeze the spectators into the rest of a small cell, which can cost more than on a wide face at this coverage. Only a metal atom that is added, bare or in a complex, may bond to spectators, and not if one of its ligands is their like. Any other bond to one counts as another species, and so as another step. Whether such a layer would form, or last at a process's temperature, isn't tested here. Each reactant and product is at its lowest found, in a cell of its own with the whole layer.", "the_layer_alone_in_rev-vdW-DF2": {"copies_by_their_bonds": {"C to 1 Rh (×3); O to 1 Rh; O to 2 Rh": 3}}, "search": "The learned potential PET-MAD began 18 scans and 40 guesses with the bonds half made, tried tops in 64 further arrangements of the spectators, and refined the lowest. DFT tried 3 of its lowest paths, and a lower one may exist. Moves between sites, of the spectators too, are taken to be faster than the step.", "known_errors": ["Against 15 barriers of small molecules on Ru, Rh, Ir and NiAl, derived from measurements (three are those of functionals that match molecular beams, one of them RPBE), the mean absolute error was 0.41 eV (46% of the mean size) in rev-vdW-DF2, 0.50 (55%) in r²SCAN+rVV10, 0.35 (39%) in optB88-vdW and 0.16 (18%) in RPBE. On average rev-vdW-DF2 put the 7 from the gas 0.56 eV (77%) too low, the 5 splittings on the surface 0.29 eV (31%) too low and the 3 recombinations 0.28 eV (22%) too high. In rev-vdW-DF2, 29 differences between them of over 0.2 eV (0.87 on average) were 58% off, and 86% had the right sign. So rev-vdW-DF2 missed our pass mark (0.2 eV and 25%, with differences under 50% off and 85% right in sign). RPBE met it. Trends between faces are barely tested. No measured case had a halogen, a precursor or a large ligand, or was on Mo or a silicide.", "That check is of clean faces. Among spectators only two values were checked, water's binding among O on Ru and CO's barrier to burning among O on Rh (with 0.44 of a layer, against the measured 0.5), and the mean absolute error was 0.18 eV (20% of the mean size) in rev-vdW-DF2, 0.33 (37%) in r²SCAN+rVV10, 0.18 (21%) in optB88-vdW and 0.27 (30%) in RPBE. These are too few for a pass.", "A lower arrangement may exist. A fragment that is no step's reactant has seldom had such a start.", "Of 161 random states and tops on covered faces, a search twice as long from another seed found one lower by over 0.1 eV for 29 (18%), by 1.12 eV at most, and only a higher one for 25. It found one for 1 of the 2 that had none.", "In 14 random cases with no spin in the narrower cells, VASP's r²SCAN+rVV10 gave the saddles' heights over their two ends within 0.008 eV of this program's on average (1.0% of their mean size), and 0.04 eV at worst."], "outcome": "The top is a saddle that was converged on DFT's forces, with a negative curvature along its mode. DFT relaxations from its two sides gave the structures before and after it. Those could stop at 0.05 eV/Å, so either may be a shelf and no true minimum.", "top_above_the_reactants_eV": {"covered": {"rev-vdW-DF2": 0.6, "r²SCAN+rVV10": 0.69, "optB88-vdW": 0.54, "RPBE": 0.55, "range": "0.15 eV, 25% of their mean size (0.15 eV without RPBE)"}, "clean": {"rev-vdW-DF2": 0.38, "r²SCAN+rVV10": 0.48, "optB88-vdW": 0.33, "RPBE": 0.33}}, "top_above_the_free_molecule_eV": {"covered": {"rev-vdW-DF2": -1.17, "r²SCAN+rVV10": -1.34, "optB88-vdW": -1.31, "RPBE": 0.45, "range": "1.79 eV, 168% of their mean size (0.17 eV without RPBE)", "signs": "differ, but only by RPBE's"}, "clean": {"rev-vdW-DF2": -1.32, "r²SCAN+rVV10": -1.5, "optB88-vdW": -1.4, "RPBE": -0.03}}, "rise_of_the_top_from_the_clean_face_eV": {"rev-vdW-DF2": 0.15, "r²SCAN+rVV10": 0.16, "optB88-vdW": 0.09, "RPBE": 0.49, "range": "0.40 eV, 180% of their mean size (0.07 eV without RPBE)", "signs": "agree"}, "rates": {"about": "By transition-state theory, at kT/h over the highest in free energy of the top and the two sides, with no tunnelling, diffusion or count of equivalent paths. Where two fragments meet, a constant is per site, and is to be multiplied by both coverages. The adsorbate's atoms vibrate harmonically on a rigid slab, with imaginary modes and those under 50 cm⁻¹ raised to that, which understates the entropy of what is loosely bound. They leave out the layer's own vibrations and the entropy of its arrangements. The products apart have no energy here, so no rise to them is counted.", "°C": [200, 300, 400], "forward": {"rev-vdW-DF2_zero_point_change_to_the_top_eV": -0.2, "rev-vdW-DF2_prefactor_over_the_top_at_300_°C_per_s": "2.4e+14", "log10_rate_constant_per_s": {"rev-vdW-DF2": [9.9, 10.8, 11.5], "r²SCAN+rVV10": [9.0, 10.1, 10.9], "optB88-vdW": [10.6, 11.4, 12.0], "RPBE": [10.4, 11.3, 11.9], "range": [1.6, 1.3, 1.1], "range_without_RPBE": [1.6, 1.3, 1.1]}}, "from_the_gas": {"about": "Of an ideal gas that is trapped at every collision, and then either leaves or takes this step, on 15 sites a nm². It assumes a free way to where the path begins, which may be a ready hole in the layer, so the real chance may be orders of magnitude lower.", "collisions_per_site_and_s_at_10_Pa": [10000.0, 9500.0, 8700.0], "log10_chance_per_collision_if_the_way_in_is_free": {"rev-vdW-DF2": [0.0, 0.0, 0.0], "r²SCAN+rVV10": [0.0, 0.0, 0.0], "optB88-vdW": [0.0, 0.0, 0.0], "RPBE": [-8.1, -7.2, -6.5], "range": [8.1, 7.2, 6.5], "range_without_RPBE": [0.0, 0.0, 0.0]}}}, "in_rev-vdW-DF2": {"apart": {"(CH3)2NNH2*": "N to 1 Rh (×2)", "NH2*": "N to 2 Rh"}, "along_the_path": {"before": {"eV_against_the_top_on_the_structures_mesh": -0.6, "parting_N5–N10_Å": 1.48, "bonded": "N to 1 Rh (×2)"}, "top": {"eV_against_the_top_on_the_structures_mesh": 0.0, "parting_N5–N10_Å": 2.72, "bonded": "N to 1 Rh (×2)"}, "after": {"eV_against_the_top_on_the_structures_mesh": -0.68, "parting_N5–N10_Å": 3.55, "bonded": "N to 1 Rh; N to 2 Rh"}}, "at_the_top": {"bonds_to_the_slab_Å": {"N5–Rh(s)": [1.93], "N10–Rh(s)": [1.93]}, "own_bonds_Å": {"C1–N5": 1.45, "N5–C6": 1.45}, "bader_charge_e": -0.19, "bader_charges_e": {"C1": 0.32, "N5": -0.83, "C6": 0.33, "N10": -0.91}, "work_function_eV": {"the_layer_alone": 4.37, "with_it": 4.09}, "wavenumbers_cm-1": "88i 67 103 109 145 167 198 249 264 271 300 324 538 545 740 902 993 1024 1044 1148 1183 1349 1363 1378 1398 1415 1417 1429 2791 2872 2891 2927 2937 3037 3340 3478", "to_the_nearest_spectators_Å": ["H12–O(l) 2.21", "H3–H(l) 2.23", "H7–O(l) 2.33"], "structure_Å": "C1 0.00 0.00 2.63; H2 0.31 0.92 2.08; H3 0.88 -0.68 2.65; H4 -0.26 0.27 3.67; N5 -1.12 -0.64 1.98; C6 -1.95 -1.42 2.87; H7 -2.91 -1.67 2.40; H8 -1.43 -2.38 3.11; H9 -2.12 -0.87 3.81; N10 -2.49 1.71 1.83; H11 -1.74 2.20 2.32; H12 -3.38 1.73 2.33; Rh(s) -1.24 -0.78 0.06; Rh(s) -2.54 1.55 -0.09; O(l) -4.98 0.39 1.59; H(l) 2.81 -1.76 2.92; O(l) -4.08 -3.49 1.56"}}, "notes": ["Some of the clean face's values are from a cell of another width."], "doubts": ["The barrier to getting through the layer from the gas has no estimate here, and may be what limits this step."], "run_times": ["a search for a fragment's layers with the learned potential PET-MAD (226 atoms): 5,466 s on 16 vCPUs (AMD EPYC).", "anneals by molecular dynamics, and relaxations with a learned potential, and not DFT (142 atoms): 129 s on one shared H100.", "relaxations with a learned potential, and not DFT (142 atoms): 2 s on one shared H100.", "rev-vdW-DF2 relaxation of a slab in our DFT code, 4 runs (142 atoms): 173 to 250 s each on 16 vCPUs (AMD EPYC).", "a run of our DFT code that needed more memory (142 atoms): 953 s on 16 vCPUs (AMD EPYC).", "rev-vdW-DF2 single point on a slab in our DFT code, with a search for lower electronic states (142 atoms): 484 s on 32 vCPUs (AMD EPYC).", "a search for a fragment's poses with the learned potential PET-MAD (112 atoms): 608 s on 16 vCPUs (AMD EPYC).", "a search for a step's saddles with the learned potential PET-MAD, 2 runs (112 to 154 atoms): 857 to 1,570 s each on 16 vCPUs (AMD EPYC, Intel Xeon).", "a search for a fragment's poses among spectators with the learned potential PET-MAD (154 atoms): 493 s on 16 vCPUs (Intel Xeon).", "rev-vdW-DF2 search for a saddle and its ends in our DFT code, with the learned potential PET-MAD choosing the steps (154 atoms): 7,639 s on 16 vCPUs (Intel Xeon).", "rev-vdW-DF2 single point on a slab in our DFT code, with a search for lower electronic states, 3 runs (142 to 154 atoms): 87 to 1,235 s each on 16 vCPUs (AMD EPYC).", "r²SCAN+rVV10 single point on a slab in our DFT code, with a search for lower electronic states, 2 runs (142 to 154 atoms): 516 to 1,042 s each on 16 vCPUs (AMD EPYC, Intel Xeon).", "optB88-vdW single point on a slab in our DFT code, with a search for lower electronic states, 2 runs (142 to 154 atoms): 153 to 436 s each on 16 vCPUs (AMD EPYC, Intel Xeon).", "RPBE single point on a slab in our DFT code, with a search for lower electronic states, 2 runs (142 to 154 atoms): 143 to 336 s each on 16 vCPUs (AMD EPYC, Intel Xeon).", "rev-vdW-DF2 force constants of an adsorbate by finite differences in our DFT code, 2 runs (154 atoms): 1,782 to 6,150 s each on 16 vCPUs (Intel Xeon)."]}